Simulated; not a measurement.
{"formula": "BaMn2P2", "space_group": "I4/mmm", "property": "sound speeds, the Debye temperature, and rough estimates of the thermal conductivity", "method": {"name": "Christoffel's equation for sound, starting from the crystal as relaxed in rVV10", "program": "VASP 6.6.1", "run_in": "rVV10", "by_quantity": ["Debye temperature, longitudinal speed of sound, transverse speed of sound: rVV10, from the elastic constants"], "in_general": "The elastic constants, from strained cells in the ground state's own method, give the speeds and the Debye temperature. Cahill's model gives the conductivity of a glass, and Slack's formula a rough one for the crystal, with no scattering calculated and the anharmonicity guessed from Poisson's ratio. In our test on 51 measured crystals, with r²SCAN's elastic constants, Slack's was typically off by a factor of 2.6, either way. The ground state's own program gives the stresses. Our own scripts fit the elastic constants to them, and apply the published formulas."}, "structure": {"cell": {"a": 3.815, "c": 12.95}, "sites": [["Ba", "2a", 0, 0, 0], ["Mn", "4d", 0, 0.5, 0.25], ["P", "4e", 0, 0, 0.3483]], "relaxed_in": "rVV10", "starting_structure": "a measured one from the Crystallography Open Database"}, "values": {"longitudinal_sound_speed_of_a_polycrystal_in_km/s": 5.22, "shear_sound_speed_of_a_polycrystal_in_km/s": 2.93, "Debye_mean_of_the_sound_speeds_in_km/s": 3.22, "highest_sound_speed_in_any_direction_in_km/s": 5.8, "lowest_sound_speed_in_any_direction_in_km/s": 2.52, "acoustic_impedance_of_a_polycrystal_in_MRayl": 28.4, "Debye_temperature_from_the_elastic_constants_in_K": 361, "least_lattice_thermal_conductivity_at_300_K_by_Cahill's_model_in_W/(m_K)": 0.79, "lattice_thermal_conductivity_at_300_K_by_Slack's_formula_in_W/(m_K)": null}, "notes_on_the_results": {"notes": ["Sound, from the elastic constants by VASP's rVV10: in a polycrystal 5.22 km/s lengthwise and 2.93 in shear, from a bulk modulus of 86.4 GPa, a shear modulus of 46.6 GPa and a density of 5.45 g/cm³. Its acoustic impedance is 28.4 MRayl.", "The three waves' speeds in km/s are 5.12, 3.76 and 2.94 along a; 4.65, 2.94 and 2.94 along c. Over all directions they range from 2.52 to 5.80.", "Debye temperature: 361 K, from a mean speed of 3.22 km/s, which is over the single crystal's directions and weights the slowest waves most.", "Cahill's model gives 0.79 W/(m K) at 300 K for the conductivity that its lattice would have as a glass, which is roughly the least that it could have.", "In rVV10 it is a metal, whose electrons carry and scatter heat, so Slack's estimate is left out."]}, "run_times": {"this_calculation": ["The learned potential PET-OMat, finite-difference Hessian to precondition DFT's relaxation, 5 runs (5 atoms): 14 s each on 4 vCPUs (AMD EPYC), summing to 70 s.", "VASP, rVV10 relaxation in a fixed cell for the elastic constants, 5 runs (5 atoms, 18×18×18 k-mesh, spin-polarised): from 12 min (2 steps) to 2.2 h (3 steps) on 16 vCPUs, summing to 5.6 h.", "Together these used 89 vCPU-hours."]}}